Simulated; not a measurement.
{"formula": "BaAu2Bi4", "space_group": "P4_2/mnm", "property": "orbital make-up of the electronic states", "method": {"name": "r²SCAN+rVV10, with Löwdin's projections of the states", "program": "our DFT code", "known_error": "In our tests on 61 crystals, our DFT code and VASP agreed within 0.05 eV on a centre and 1 point on a share nine times in ten, but another choice of orbitals often changes a share by 10 to 60% of itself, and typically moves a centre by 0.1 eV, or by 0.3 for an early metal's d and 0.7 for a metal's p."}, "notes": ["Our DFT code projects the states on free atoms' orbitals, made orthogonal by Löwdin's method, and our own script averages over energy, so counts and shares are approximate.", "A shell's centre is the mean energy of the middle 80% of its filled states, over all its element's atoms, and its marks are the means around their 10% and 90% points. Its count includes its share of the bonds, so a formally empty shell has one too.", "Energies are from the Fermi level, and states are counted down to −12 eV, or −17 for Ba 5p, Bi 6s and Bi 6p. A shell may have gaps between its marks, so its centre is a mean and needn't be a level. Weight in a distant band can pull a mark far out, and the centre too.", "Densities of states are of both spins, and are converged to about 5%, except beside narrow peaks and in dips. Those at the Fermi level are averaged over about 0.1 eV, so beside a steep edge they take in its tail.", "The rest of the states lies in shells that aren't named, such as most elements' outer s, or in no orbital, as between the atoms. Most metals' empty p shells aren't projected on, so their neighbours' counts and shares take in part of that weight.", "The empty d shell of Ba is projected on for the shares, and not for the counts.", "The d shell of Ba is wide enough to take in part of the neighbours' states, so its weight at the Fermi level can be too high.", "These states are calculated without spin–orbit coupling, which would split Au 5d, Ba 5p and Bi 6p."], "caution": "The crystal's structure or ground state is in some doubt; see the notes after the results.", "values": {"filled_shells": {"Ba 5p": {"electrons_per_atom": 6.0, "centre_eV": -14.11, "lower_mark_eV": -14.2, "upper_mark_eV": -13.7}, "Au 5d": {"electrons_per_atom": 9.7, "centre_eV": -4.82, "lower_mark_eV": -5.5, "upper_mark_eV": -3.6}, "Bi 6s": {"electrons_per_atom": 1.9, "centre_eV": -10.98, "lower_mark_eV": -12.6, "upper_mark_eV": -5.2}, "Bi 6p": {"electrons_per_atom": 3.4, "centre_eV": -3.0, "lower_mark_eV": -6.8, "upper_mark_eV": -0.7}}, "states_at_the_fermi_level_per_eV_per_atom": 0.47, "mean_states_per_eV_per_atom_in_ranges_from_the_fermi_level": {"−1.5 to 0 eV": 0.48, "−0.3 to 0 eV": 0.37, "0 to 0.3 eV": 0.61, "0 to 1.5 eV": 0.42}, "shares_at_the_fermi_level_percent": {"Bi 6p": 63, "Ba 5d": 14, "Au 5d": 7, "Bi 6s": 5, "the rest": 11}, "states_at_the_fermi_level_per_eV_per_atom_of_its_element": {"Ba 5d": 0.47, "Au 5d": 0.11, "Bi 6s": 0.041, "Bi 6p": 0.52}}, "structure": {"cell": {"a": 9.472, "c": 4.59}, "sites": [["Ba", "2a", 0, 0, 0], ["Au", "4f", 0.2869, 0.2869, 0], ["Bi", "8i", 0.1866, 0.5808, 0]], "relaxed_in": "r²SCAN+rVV10", "starting_structure": "a calculated one from the Alexandria database"}, "ground_state": {"method": "r²SCAN+rVV10", "program": "our DFT code", "energy_above_hull_meV_per_atom": 68, "magnetic_order": "none"}, "notes_on_the_results": {"notes": ["Within 1.5 eV of the Fermi level the density of states, per eV and atom and averaged over about 0.1 eV, is highest (0.80) at −1.00 eV. It stays above half of that from −2.88 to −0.73 eV, which reaches beyond those 1.5 eV. Within 1.5 eV of the Fermi level it is lowest (0.23) at +0.55 eV.", "The remaining notes are on the crystal's structure and ground state.", "Learned potentials relaxed some other structures of this formula and put them higher, and DFT didn't calculate them, so one may still be lower."]}, "run_times": {"this_property": ["Our DFT code, r²SCAN+rVV10 single point with density of states, 2 runs (14 atoms, 128 k-points, 686-point k-mesh for the density of states): 21 to 26 s each on 16 vCPUs (AMD EPYC).", "Of these, the runs added for the analysis of the shells (methods run: r²SCAN+rVV10) used 6.9 vCPU-minutes.", "Of these, the runs added for the analysis of the Fermi level (methods run: r²SCAN+rVV10) used 5.6 vCPU-minutes.", "A calculation may also rest on runs that weren't added for it."]}}